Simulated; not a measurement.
{"formula": "Ca3BiP", "space_group": "Pm-3m", "property": "band gap", "method": {"name": "HSE06, without phonons or spin–orbit coupling, but for the values that name the coupling", "program": "dft", "known_error": "In our tests on 56 compounds of Tl, Pb or Bi, HSE06 without spin–orbit coupling missed the measured gap by 0.5 eV on average, and was usually too wide."}, "notes": ["The change that spin–orbit coupling makes to the gap is from HSE06 made self-consistent with it.", "The gap with the coupling is the one to compare with measurement.", "In our tests on 16 gaps under 4 eV, HSE06 with the coupling was 0.2 eV narrower than measured on average, and it can be 1 eV narrower in an ionic crystal.", "The remaining notes are on the crystal's structure and ground state.", "The ground state's two gaps alone don't show whether spin–orbit coupling has inverted the bands."], "caution": "Some of these results are doubtful; see the notes after them.", "structure": {"cell": {"a": 5.386}, "sites": [["Ca", "3c", 0, 0.5, 0.5], ["Bi", "1a", 0, 0, 0], ["P", "1b", 0.5, 0.5, 0.5]], "relaxed_in": "r²SCAN+rVV10", "starting_structure": "a calculated one from the Materials Project"}, "values": {"band_gap_eV": 0.62, "gap_type": "direct", "valence_top_at": "Γ", "conduction_bottom_at": "Γ", "least_direct_gap_eV": 0.62, "band_gap_with_spin_orbit_eV": 0.16, "least_direct_gap_with_spin_orbit_eV": 0.16}, "ground_state": {"method": "r²SCAN+rVV10", "program": "dft", "energy_above_hull_meV_per_atom": 81, "band_gap_eV": 0.64, "band_gap_with_spin_orbit_eV": 0.25, "magnetic_order": "none"}, "notes_on_the_results": {"notes": ["In so narrow a gap the coupling may have inverted the bands, which this calculation doesn't check.", "The remaining notes are on the crystal's structure and ground state.", "The crystal lies 81 meV per atom above another structure of this formula, one from OQMD in space group Pnma."]}, "run_times": {"this_property": ["HSE06 single point (5 atoms, 5×5×5 k-mesh): 9 s on 16 vCPUs (AMD EPYC).", "HSE06+SOC single point (5 atoms, 5×5×5 k-mesh): 35 s on 16 vCPUs (AMD EPYC).", "HSE06+SOC single point with band energies, 2 runs (5 atoms, 5×5×5 k-mesh, bands at 3 k-points): 1.8 to 2.1 min each on 16 vCPUs (AMD EPYC).", "Together these used 74 vCPU-minutes."]}}